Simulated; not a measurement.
{"formula": "SrRh2Ge2", "space_group": "I4/mmm", "property": "dilute substitutional solute", "of": {"solute": "Ga"}, "method": {"name": "r²SCAN supercell, relaxed in a fixed cell and corrected for its strain", "program": "dft", "known_error": "In pure non-magnetic metals, plain r²SCAN missed 22 measured heats of solution by 0.13 eV on average and up to 0.5, 32 changes of volume by 0.6 Å³ and up to 3.8, with transition metals' the worst, and 18 bindings with a vacancy by 0.07 eV and up to 0.2, and all three heats at saturation were 0.3 to 0.7 eV too high; no compound was checked."}, "notes": ["One atom of Ga took the place of one of Ge or Rh or Sr in a supercell of 50 atoms that repeats every 9.4 Å, and the atoms were relaxed in the fixed cell. Each of three unlike sites was calculated."], "caution": "Some of these results are doubtful; see the notes after them.", "values": {"replaces": "Ge", "heat_of_solution_from_its_element_eV": -1.55, "chemical_potential_of_the_replaced_atom_for_that_heat_from_its_element_eV": -1.63, "heat_of_solution_at_saturation_eV": -0.13, "change_of_volume_Å3_per_solute_atom": 1.7}, "structure": {"cell": {"a": 4.19, "c": 10.864}, "sites": [["Sr", "2a", 0, 0, 0], ["Rh", "4d", 0, 0.5, 0.25], ["Ge", "4e", 0, 0, 0.3664]], "relaxed_in": "r²SCAN", "starting_structure": "a calculated one from the Materials Project"}, "ground_state": {"method": "r²SCAN", "program": "dft", "energy_above_hull_meV_per_atom": 0, "magnetic_order": "none"}, "notes_on_the_results": {"notes": ["Its heat of solution on Ge is −1.55 eV, counted from α-Ga (space group Cmce), so dissolving it gives off heat. That is for the growth of the host that favours the solute most, with a chemical potential, counted from the element at 0 K, of −1.63 eV for Ge, in equilibrium with solid SrRh₂Ge (structure by analogy). The heat would be 0.85 eV on Rh and 1.30 eV on Sr, in the growth that favours each. So those differences needn't be site preferences. The Ga prefers the site of Ge to that of Rh by 3.35 eV where the host is grown poorest in Ge, the site of Ge to that of Rh by 1.05 eV where it is poorest in Rh, and the site of Ge to that of Rh by 0.93 eV where it is poorest in Sr. At saturation the heat on Ge is −0.13 eV, with chemical potentials, counted from the elements at 0 K, of −0.57 eV for Ga and −0.78 eV for Ge, in equilibrium with solid SrRh₂Ga₂ from the Materials Project. With little or no cost even then, it may dissolve far beyond the dilute limit, or form a compound that isn't listed.", "With the Ga on Ge, relaxing moves the nearest atoms: 4 Rh by 0.02 Å outwards; 1 Ge by 0.03 Å inwards. The Ga stays on the site, and as nearest neighbours has 4 Rh at 2.47 Å and 1 Ge at 2.86 Å. By the cell's stress and the host's bulk modulus, each atom of Ga would swell the crystal by 1.7 Å³, or 9% of a mean atom's volume. This state has no moments, and no run started with one on the solute.", "On Rh the Ga would change the volume by +4.5 Å³, and has 4 Ge at 2.52 Å and 4 Rh at 2.97 Å. On Sr it would change the volume by −4.8 Å³, ends 1.15 Å off the site, and has 4 Rh at 2.59 Å and 5 Ge at 2.94 to 3.01 Å.", "No site between the atoms was calculated. Each cell was relaxed again after the Ga had been pushed 0.3 Å off its place, so that no symmetry could hold it. That lowered the cell's energy by 0.21 eV for the lone Ga on Sr, and the results above are for that form. A lower form may still have been missed. Zero-point motion and the entropy of vibrations are left out."]}, "run_times": {"this_property": ["Choice of a supercell: 2 s on 16 vCPUs (Intel Xeon).", "r²SCAN single point, 11 runs: from 27 s (5 atoms, 1,680 k-points) to 6.3 min (50 atoms, 168 k-points) on 16 vCPUs (AMD EPYC), summing to 26 min.", "r²SCAN relaxation in a fixed cell, 10 runs (50 atoms, 18 k-points): from 23 s (4 steps) to 89 s (7 steps) on 16 vCPUs (AMD EPYC), summing to 8.6 min.", "Together these used 9.1 vCPU-hours.", "Its runs, timed or not, include those on the perfect crystal, but not any shared ones behind its elements' energies and its competing phases."]}}